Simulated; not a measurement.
{"formula": "C11H17NO3S", "space_group": "P-1", "property": "spin–orbit splittings at the band edges", "method": {"name": "r²SCAN with spin–orbit coupling", "program": "dft", "known_error": "In our tests on 11 semiconductors with no atom heavier than tellurium, r²SCAN's split-off energies were typically 5% under the measured ones (in Carrier and Wei, arXiv:cond-mat/0403409), while its gaps are usually too narrow, and its spin splittings have had only one test against measurement (Sakano et al., arXiv:1205.3005)."}, "notes": ["The bands, and so the gap, were made self-consistent with spin–orbit coupling, with no atom moved.", "The crystal has an inversion, which with time reversal keeps every level twofold, so no band's spins are split.", "Coordinates of k are in the reciprocal axes of the conventional cell.", "The remaining notes are on the crystal's structure and ground state.", "In a crystal of molecules, the gap in r²SCAN+rVV10 was typically 35 to 45% narrower than by G₀W₀ in our tests."], "caution": "The crystal's structure or ground state is in some doubt; see the notes after the results.", "values": {"r²SCAN_gap_without_the_coupling_eV": 4.21, "r²SCAN_gap_with_the_coupling_eV": 4.21, "valence_top_at": "near k = (0.33, −0.46, 0.42)", "conduction_bottom_at": "near k = (−0.33, 0.12, 0.29)", "valence_spin_splitting_meV": 0, "valence_spin_splitting_coefficient_α_eV_Å": 0, "conduction_spin_splitting_meV": 0, "conduction_spin_splitting_coefficient_α_eV_Å": 0}, "structure": {"cell": {"a": 6.164, "b": 6.72, "c": 14.316, "alpha": 97.74, "beta": 99.24, "gamma": 98.76}, "sites": [["C", "2i", -0.0178, 0.2529, 0.4677], ["C", "2i", 0.0246, 0.9588, 0.6823], ["C", "2i", 0.1141, 0.3554, 0.1016], ["C", "2i", 0.1324, 0.8449, 0.6223], ["C", "2i", 0.1069, 0.7631, 0.8843], ["C", "2i", 0.1994, 0.0284, 0.3458], ["C", "2i", 0.2068, 0.2446, 0.4974], ["C", "2i", 0.3003, 0.3864, 0.1888], ["C", "2i", 0.2992, 0.7567, 0.9641], ["C", "2i", 0.3127, 0.132, 0.4347], ["C", "2i", 0.3345, 0.354, 0.5931], ["H", "2i", -0.0395, 0.0359, 0.9046], ["H", "2i", 0.104, 0.6633, 0.4843], ["H", "2i", 0.0827, 0.5038, 0.0856], ["H", "2i", 0.1641, 0.2767, 0.0386], ["H", "2i", 0.1477, 0.6921, 0.8172], ["H", "2i", 0.2481, 0.4599, 0.2524], ["H", "2i", 0.2833, 0.9398, 0.2985], ["H", "2i", 0.3056, 0.8358, 0.6464], ["H", "2i", 0.2242, 0.4012, 0.6409], ["H", "2i", 0.3479, 0.2422, 0.2041], ["H", "2i", 0.3161, 0.5967, 0.965], ["H", "2i", 0.3831, 0.8632, 0.1031], ["H", "2i", 0.4497, 0.4843, 0.1779], ["H", "2i", 0.455, 0.84, 0.9504], ["H", "2i", 0.4871, 0.1238, 0.4574], ["H", "2i", 0.4384, 0.2581, 0.6286], ["H", "2i", 0.4477, 0.4908, 0.5852], ["O", "2i", 0.1211, 0.2922, 0.8085], ["O", "2i", 0.2515, 0.8457, 0.0529], ["O", "2i", 0.4034, 0.0659, 0.7949], ["N", "2i", 0.0856, 0.9765, 0.8769], ["S", "2i", 0.1731, 0.0899, 0.795]], "relaxed_in": "r²SCAN+rVV10", "starting_structure": "a measured one from the Crystallography Open Database"}, "ground_state": {"method": "r²SCAN+rVV10", "program": "dft", "energy_above_hull_meV_per_atom": 161, "magnetic_order": "none"}, "notes_on_the_results": {"notes": ["Without the coupling, neither edge is a threefold level that lies clear of the other bands, so no split-off energy is given.", "The remaining notes are on the crystal's structure and ground state.", "The crystal's relaxation moved far from the starting structure.", "Its volume ends 7% smaller than in the measured structure from which it began. The calculation leaves out thermal and zero-point expansion."]}, "run_times": {"this_property": ["r²SCAN single point, 2 runs (66 atoms): 5 s (24 k-points) and 16 s (72 k-points) on 16 vCPUs (AMD EPYC).", "r²SCAN single point with band energies, 3 runs (66 atoms, 24 k-points): from 17 s (bands at 69 k-points) to 31 s (bands at 79 k-points) on 16 vCPUs, summing to 75 s.", "r²SCAN+SOC single point with band energies (66 atoms, 24 k-points, with a search for the band edges over many further k-points): 24 s on 16 vCPUs (AMD EPYC).", "Together these used 32 vCPU-minutes."]}}